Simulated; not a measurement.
{"formula": "Sr5Ni2Bi", "space_group": "I4/mcm", "property": "Bader charges", "method": {"name": "r²SCAN, with Bader's analysis of the density", "program": "our DFT code", "known_error": "In our tests on over 100 crystals, our DFT code's and VASP's mean charges of an element differed by 0.01 e in the median, and by about 0.3 e at most, in perchlorates, where our DFT code's match a calculation with all the electrons."}, "notes": ["A Bader charge is not an oxidation state: in a salt it's usually smaller, and in an alloy it also counts how the atoms share the space.", "Our own script averages the atoms' charges, and gives any maximum of the density on a bond between two like atoms of a non-metal or metalloid to those atoms.", "Electrons between the atoms, as in an electride, count as an atom's unless the density has a maximum there.", "The values leave out spin–orbit coupling."], "caution": "The crystal's structure or ground state is in some doubt; see the notes after the results.", "structure": {"cell": {"a": 8.254, "c": 15.589}, "sites": [["Sr", "4c", 0, 0, 0], ["Sr", "16l", 0.1727, 0.6727, 0.134], ["Ni", "8h", 0.4015, 0.9015, 0], ["Bi", "4a", 0, 0, 0.25]], "relaxed_in": "r²SCAN", "starting_structure": "a calculated one, made by putting other elements into a structure from the Materials Project or the Crystallography Open Database and relaxing it with the learned potential PET-OMat"}, "values": {"mean_charges_e": {"Sr": 1.15, "Ni": -1.79, "Bi": -2.2}, "mean_basin_volumes_Å3": {"Sr": 25.2, "Ni": 38.1, "Bi": 63.1}}, "ground_state": {"method": "r²SCAN", "program": "our DFT code", "energy_above_hull_meV_per_atom": 98, "magnetic_order": "none"}, "notes_on_the_results": {"notes": ["The remaining notes are on the crystal's structure and ground state.", "No moments are counted, by the atomic spheres and the net moment, but the run that gives the ground state's energy is spin-polarised, which the real crystal may not be. Its spin density's absolute value adds up to 0.10 μB per atom. Other results here may be for a state without spin."]}, "run_times": {"this_property": ["Our DFT code, r²SCAN single point with Bader charges (16 atoms, 200 k-points, spin-polarised): 89 s on 16 vCPUs (AMD EPYC)."]}}